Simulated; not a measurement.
{"formula": "AuS", "space_group": "C2/m", "property": "phonon spectrum", "method": {"name": "harmonic phonons by finite displacements in r²SCAN+rVV10", "program": "The DFT code for the forces and phonopy 4.13 for the interpolation, with our own scripts for the force constants and sums", "known_error": "In our tests of r²SCAN on insulators without moments, the highest optical frequency at Γ, without any longitudinal shift, was typically 1.3% from the measured one (91 crystals) and the entropy at 298 K 1.2% (62), with nine in ten within about 6 and 4%, but one soft polar mode was 30% too low."}, "notes": ["The force constants are from frozen waves at 6 distinct wavevectors, on a superlattice that is at least 7 Å across. The softest waves were calculated again with more k-points.", "The band gap in r²SCAN+rVV10 is too small for Born charges, so the LO–TO splitting is left out near Γ, and the top of each band of modes may be too low. So may the highest frequency, and any gap between the bands may be too wide or not be real.", "The sums over the modes are given whether or not the crystal survives to each temperature, and leave out anharmonicity and thermal expansion.", "An instability between the calculated wavevectors could be missed, as could a weak one to a uniform strain.", "The Debye temperature is that of a Debye spectrum with the same mean frequency, and can lie far from the usual one, which rests on the sound waves.", "The dispersion's lines are in the reciprocal axes of the conventional cell, and run from Γ up to the wave that doubles the primitive cell. A point with * is interpolated, which is least sure for the lowest branches, and can make a real mode imaginary. On a superlattice under 10 Å across, a low mode with * can be off by half or more, as one was in our test of HfVGe. Without the LO–TO splitting, its longitudinal modes may be too low at ζ = 0, and any interpolated point is less sure.", "Wavevectors q are in the reciprocal axes of the conventional cell.", "The values leave out spin–orbit coupling."], "caution": "Some of these results are doubtful; see the notes after them.", "structure": {"cell": {"a": 12.129, "b": 3.518, "c": 8.175, "beta": 103.91}, "sites": [["Au", "4i", 0.0397, 0, 0.297], ["Au", "4i", 0.3551, 0, 0.9861], ["S", "4i", 0.3277, 0, 0.6941], ["S", "4i", 0.4057, 0, 0.2791]], "relaxed_in": "r²SCAN+rVV10", "starting_structure": "a calculated one from the Alexandria database"}, "values": {"has_imaginary_modes": false, "highest_frequency_cm-1": 349, "optical_frequencies_at_gamma_cm-1": [22, 31, 50, 53, 62, 76, 76, 90, 112, 291, 295, 300, 305, 312, 320, 322, 326, 327, 334, 336, 349], "frequencies_at_zone_boundary_cm-1": {"q = (0, 0, 1/2)": [12, 12, 19, 26, 38, 46, 54, 62, 77, 77, 90, 111, 292, 295, 300, 305, 311, 323, 324, 327, 329, 333, 336, 343], "q = (1, 0, 0)": [21, 32, 34, 41, 44, 46, 56, 60, 78, 78, 88, 106, 286, 296, 299, 306, 317, 323, 329, 332, 337, 339, 344, 346], "q = (1, 0, 1/2)": [33, 34, 34, 41, 45, 46, 60, 62, 78, 78, 89, 105, 286, 299, 300, 301, 321, 325, 326, 333, 335, 339, 343, 346], "q = (1/2, 1/2, 0)": [38, 43, 45, 54, 62, 79, 85, 92, 101, 110, 153, 157, 272, 284, 294, 306, 312, 314, 324, 326, 335, 336, 340, 348], "q = (1/2, 1/2, 1/2)": [43, 45, 52, 54, 62, 81, 85, 92, 100, 110, 153, 157, 272, 284, 298, 301, 313, 317, 323, 327, 332, 338, 338, 348]}, "dispersion_cm-1": {"(ζ, 0, 0)": {"ζ = 0": [0, 0, 0, 22, 31, 50, 53, 62, 76, 76, 90, 111, 291, 295, 300, 305, 312, 320, 322, 326, 327, 334, 336, 349], "ζ = 1/4*": [6, 13, 16, 24, 33, 50, 53, 62, 76, 77, 90, 111, 289, 295, 301, 303, 315, 319, 324, 327, 330, 332, 338, 348], "ζ = 1/2*": [12, 25, 28, 30, 38, 49, 53, 61, 77, 77, 89, 109, 287, 295, 300, 303, 318, 322, 323, 330, 334, 335, 341, 346], "ζ = 3/4*": [18, 31, 32, 38, 43, 47, 55, 60, 78, 78, 88, 107, 286, 296, 299, 305, 317, 323, 329, 329, 337, 340, 341, 345], "ζ = 1": [21, 32, 34, 41, 44, 46, 56, 60, 78, 78, 88, 106, 286, 296, 299, 306, 317, 323, 329, 332, 337, 339, 344, 346]}, "(0, ζ, 0)": {"ζ = 0": [0, 0, 0, 22, 31, 50, 53, 62, 76, 76, 90, 111, 291, 295, 300, 305, 312, 320, 322, 326, 327, 334, 336, 349], "ζ = 1/4*": [25, 45, 48, 56, 56, 61, 77, 91, 91, 100, 118, 124, 283, 294, 302, 304, 308, 315, 317, 326, 329, 334, 338, 346], "ζ = 1/2*": [38, 42, 47, 53, 63, 80, 84, 92, 101, 110, 153, 157, 272, 283, 294, 306, 314, 314, 325, 329, 332, 335, 343, 343], "ζ = 3/4*": [23, 40, 45, 50, 56, 62, 72, 86, 90, 98, 117, 123, 295, 306, 308, 312, 314, 320, 322, 324, 327, 330, 333, 345], "ζ = 1": [21, 32, 34, 41, 44, 46, 56, 60, 78, 78, 88, 106, 286, 296, 299, 306, 317, 323, 329, 332, 337, 339, 344, 346]}, "(0, 0, ζ)": {"ζ = 0": [0, 0, 0, 22, 31, 50, 53, 62, 76, 76, 90, 111, 291, 295, 300, 305, 312, 320, 322, 326, 327, 334, 336, 349], "ζ = 1/8*": [4, 4, 14, 22, 30, 50, 53, 62, 76, 76, 90, 111, 291, 295, 300, 305, 312, 320, 322, 326, 327, 334, 336, 349], "ζ = 1/4*": [8, 8, 20, 27, 29, 49, 53, 62, 76, 76, 90, 111, 291, 295, 300, 305, 311, 322, 323, 326, 327, 334, 336, 347], "ζ = 3/8*": [11, 11, 20, 27, 35, 47, 54, 62, 76, 77, 90, 111, 292, 295, 300, 305, 311, 323, 324, 327, 328, 334, 336, 344], "ζ = 1/2": [12, 12, 19, 26, 38, 46, 54, 62, 77, 77, 90, 111, 292, 295, 300, 305, 311, 323, 324, 327, 329, 333, 336, 343]}}, "density_of_states": {"bin_width_cm-1": 20, "percent_of_modes": [1, 6, 15, 9, 11, 4, 1, 3, 0, 0, 0, 0, 0, 1, 8, 16, 20, 6]}, "mean_frequency_cm-1": 195, "mean_frequency_by_element_cm-1": {"Au": 95, "S": 295}, "debye_temperature_of_the_mean_frequency_K": 374, "widest_gap_cm-1": 112, "branch_groups": [{"branches": 12, "range_cm-1": [0, 157], "kinetic_energy_percent": {"Au": 91}}, {"branches": 12, "range_cm-1": [269, 349], "kinetic_energy_percent": {"S": 91}}], "zero_point_energy_meV_per_atom": 36.3, "vibrational_free_energy_meV_per_atom": {"50 K": 35, "100 K": 29, "200 K": 7, "298 K": -24, "600 K": -163, "1000 K": -407}, "vibrational_entropy_J_per_K_mol_atoms": {"50 K": 6.9, "100 K": 14.7, "200 K": 26.7, "298 K": 35.3, "600 K": 51.9, "1000 K": 64.4}, "isochoric_heat_capacity_J_per_K_mol_atoms": {"50 K": 8.9, "100 K": 14.0, "200 K": 20.4, "298 K": 22.6, "600 K": 24.3, "1000 K": 24.7}, "isochoric_specific_heat_at_298_K_J_per_g_K": 0.197, "mean_on_site_force_constant_N_per_m": {"Au": 178, "S": 174}, "rms_displacement_along_one_axis_at_298_K_Å": {"Au": 0.116, "S": 0.112}, "rms_displacement_along_one_axis_at_0_K_Å": {"Au": 0.037, "S": 0.049}, "rms_displacement_by_axis_at_298_K_Å": {"Au": {"a": 0.117, "b": 0.105, "c": 0.124}, "S": {"a": 0.105, "b": 0.092, "c": 0.134}}}, "ground_state": {"method": "r²SCAN+rVV10", "program": "dft", "energy_above_hull_meV_per_atom": 6, "magnetic_order": "none"}, "notes_on_the_results": {"notes": ["With so small a gap the electrons are smeared by 0.15 eV, as a metal's are, which can put some of them across it.", "The zone's boundary is listed only where a wave doubles the cell. The softest mode there has 87% of its kinetic energy on Au and 13% on S, and moves the atoms mostly along b.", "The displacements are rough, since they rest on long waves that slide layers, chains or molecules past one another.", "The remaining notes are on the crystal's structure and ground state.", "The crystal lies 6 meV per atom above another structure of this formula, one from our own calculations in space group C2/m too but with its atoms arranged differently.", "In r²SCAN+rVV10, a gap as narrow as this crystal's is often half the real one, or less."]}, "run_times": {"this_property": ["r²SCAN+rVV10 single point, 82 runs: from 17 s (8 atoms, 560 k-points) to 4.3 min (16 atoms, 640 k-points) on 16 vCPUs, summing to 1.7 h.", "phonopy, phonon spectrum and thermal properties from given force constants (8 atoms): 1 s on 4 vCPUs (AMD EPYC).", "phonopy, phonon density of states from given force constants (8 atoms): 1 s on 4 vCPUs (AMD EPYC).", "phonopy, phonon dispersion from given force constants (8 atoms): 1 s on 4 vCPUs (AMD EPYC).", "Together these used 27 vCPU-hours."]}}